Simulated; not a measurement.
{"reaction": "In(NEtMe) → In(NHMe) + C2H4", "what": "Loss of an alkene from NEtMe in (ethylmethylamido)indium, in the gas", "ligands": {"NEtMe": "ethylmethylamido", "NHMe": "methylamido"}, "about": "Each species is calculated as one uncharged molecule in vacuum, in its lowest form found, whatever its form in a real solid, liquid or vapour. Molecules are chosen to fill series, and some have never been made.", "series": ["Loss of an alkene from NEtMe in M(NEtMe), in the gas", "Loss of an alkene from X in InX, in the gas"], "method": {"program": "The DFT code, in Gaussian basis sets, with all electrons and scalar relativity (X2C).", "structures": "Shapes, conformers and spins were searched with the learned potential OrbMol-v2. The lowest few of each spin were then relaxed in PBE0-D3(BJ), which also gave the harmonic vibrations. That used x2c-TZVPPall on C and H, and the energies' basis on other atoms.", "energies": "Single points on those structures, each with a search for lower electronic states, in x2c-TZVPPall (quadruple zeta from K on) with added diffuse functions, and with no counterpoise correction. Open shells are unrestricted, and so is a singlet where that lowers it. Each species has the spin that is lowest in ωB97M-V, which is the main method. ωB97M(2) is a double hybrid.", "CCSD(T)": "On restricted Hartree–Fock orbitals, in x2c-TZVPPall, plus MP2's change on going to x2c-QZVPPall with added diffuse functions. Hf to Hg instead have cc-pwCVTZ-PP and cc-pwCVQZ-PP, with core potentials. The valence is correlated, with any shells just under it, and the rest is frozen. It isn't extrapolated to a complete basis.", "thermal_terms": "An ideal gas at 1 bar, of rigid rotors with PBE0-D3(BJ)'s unscaled harmonic vibrations. The entropy of modes under about 100 cm⁻¹ is damped by Grimme's formula. Only one conformer counts, so entropies and free energies of floppy molecules are rough. All the methods share these terms, and the spin–orbit shift.", "charges_and_bond_orders": "Intrinsic charges and spin populations come from the DFT code's own form of intrinsic atomic orbitals, and bond orders are Wiberg–Mayer indices in similar orbitals.", "spin_orbit_coupling": "Its shift is that of self-consistent two-component PBE0, in a triple-zeta basis with spin–orbit core potentials on heavy atoms. A light degenerate radical has its first-order lowering instead, and a free F, Cl or Br atom has its hydride's shift plus that lowering (an atom's from the DFT code's built-in PBE atom)."}, "check_against_measurements": "This kind of step is unchecked, as the check had no such case. On 16 measured enthalpies of reductive elimination (of H2, CH4, SiH4 or a halogen, mostly from groups 13 and 14), ωB97M-V is off by a mean of 11 kJ/mol (3.7%), and passes the marks that were set beforehand.", "check_of_the_search": "Of 139 random reactions that were searched again, with 2.5 times the effort and other random starts, 0 of 263 species and 2 of 32 saddles came out over 4 kJ/mol lower. The largest fall in a barrier was 41 kJ/mol (13%). The reaction enthalpies moved by a mean of 0.1 kJ/mol (0.04%). That leaves out 1 whose repeat hadn't ended.", "products_less_reactants": {"enthalpy_at_298_K_kJ_per_mol": {"ωB97M-V": 82.7, "PBE0-D3(BJ)": 98.6, "r²SCAN-D4": 91.7, "ωB97M(2)": 86.4, "CCSD(T)": 81.1}, "agreement": "The 5 values agree on its sign. They span 18 kJ/mol, or 21% of ωB97M-V's.", "its_parts_kJ_per_mol": {"ωB97M-V electronic energy": 92.4, "spin–orbit shift": 0.0, "PBE0-D3(BJ) zero-point energy": -14.0, "heating to 298 K": 4.2}, "PBE0-D3(BJ)_entropy_at_298_K_J_per_mol_K": 165, "ωB97M-V_Gibbs_energy_at_1_bar_kJ_per_mol": {"298 K": 34, "500 K": 0, "700 K": -34}, "D3(BJ)_dispersion's_part_of_PBE0's_value_kJ_per_mol": 11.3}, "barrier": {"path": "One step, in the reactant's spin, in which a hydrogen moves from the alkyl group's second carbon to the ligand's donor atom, whose bond to that group breaks. No other mechanism was searched, and one may be faster.", "no_result": "In 48 tries the learned potential OrbMol-v2 found no saddle point that joins these reactants and products. That doesn't show that there is none."}, "species": [{"species": "In(NEtMe)", "name": "(ethylmethylamido)indium", "formula": "C3H8InN", "spin": "singlet", "spins_tried": ["singlet", "triplet"], "starts_relaxed": {"by the learned potential": 30, "by DFT, until clearly higher": 4}, "in_PBE0-D3(BJ)": {"bonds_to_the_centre": [{"ligand": "NEtMe", "count": 1, "distances_Å": {"In–N": 2.1}, "bond_order": 0.95, "relaxed_force_constant_N_per_m": 213, "ligand's_intrinsic_charge_e": -0.37}], "centre's_charge_e": {"intrinsic": 0.37, "Bader": 0.59}, "dipole_moment_D": 0.3, "highest_filled_level_eV": -5.54, "orbital_gap_eV": 4.19, "zero_point_energy_kJ_per_mol": 285.0, "entropy_at_298_K_J_per_mol_K": 357, "strongest_harmonic_infrared_bands_[cm⁻¹,km/mol]": [[1061, 64], [1259, 59], [2928, 108], [2936, 65], [2946, 202]], "atoms_Å": "In 0.000 0.000 0.000; C 0.913 1.591 2.727; C 2.105 1.565 1.793; N 1.818 0.887 0.562; C 2.948 0.858 -0.325; H 0.065 2.110 2.269; H 0.596 0.576 2.990; H 1.149 2.110 3.657; H 2.430 2.602 1.599; H 2.954 1.087 2.311; H 3.815 0.341 0.116; H 3.289 1.867 -0.605; H 2.704 0.334 -1.256"}}, {"species": "In(NHMe)", "name": "(methylamido)indium", "formula": "CH4InN", "spin": "singlet", "spins_tried": ["singlet", "triplet"], "starts_relaxed": {"by the learned potential": 30, "by DFT, until clearly higher": 6}, "in_PBE0-D3(BJ)": {"bonds_to_the_centre": [{"ligand": "NHMe", "count": 1, "distances_Å": {"In–N": 2.081}, "bond_order": 1.0, "relaxed_force_constant_N_per_m": 228, "ligand's_intrinsic_charge_e": -0.41}], "centre's_charge_e": {"intrinsic": 0.41, "Bader": 0.6}, "dipole_moment_D": 0.26, "highest_filled_level_eV": -5.89, "orbital_gap_eV": 4.43, "zero_point_energy_kJ_per_mol": 136.8, "entropy_at_298_K_J_per_mol_K": 303, "strongest_harmonic_infrared_bands_[cm⁻¹,km/mol]": [[407, 102], [472, 93], [1113, 94], [2977, 143], [3015, 45]], "atoms_Å": "In 0.000 0.000 0.000; C -0.475 1.203 -2.903; N -0.993 0.480 -1.764; H -0.480 0.612 -3.828; H 0.568 1.489 -2.726; H -1.020 2.133 -3.108; H -1.956 0.206 -1.909"}}, {"species": "C2H4", "name": "ethylene", "formula": "C2H4", "smiles": "C=C", "spin": "singlet"}], "run_times": ["search over shapes, conformers and spins, with the learned potential OrbMol-v2, 3 runs (6 to 13 atoms): 14 to 39 s each on 4 vCPUs (AMD EPYC).", "PBE0-D3(BJ) relaxations and vibrations, in the DFT code, 3 runs (6 to 13 atoms): 10 to 410 s each on 4 vCPUs (AMD EPYC).", "single points in four functionals, with PBE0's charges and bond orders, in the DFT code, 3 runs (6 to 13 atoms): 17 to 135 s each on 4 vCPUs (AMD EPYC).", "PBE0 single points without and with spin–orbit coupling, in the DFT code, 3 runs (6 to 13 atoms): 3 to 11 s each on 4 vCPUs (AMD EPYC).", "CCSD(T) in a triple-zeta basis, and MP2 in a quadruple-zeta one, in the DFT code (13 atoms): 55 s on 16 vCPUs (AMD EPYC).", "CCSD(T) in a triple-zeta basis, and MP2 in a quadruple-zeta one, in the DFT code (7 atoms): 21 s on 8 vCPUs (AMD EPYC).", "CCSD(T) in a triple-zeta basis, and MP2 in a quadruple-zeta one, in the DFT code (6 atoms): 5 s on 4 vCPUs (AMD EPYC).", "search for the saddle point, with the learned potential OrbMol-v2 (13 atoms): 421 s on 4 vCPUs (AMD EPYC)."]}